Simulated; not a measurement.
{"series": "dissociative adsorption, as the face changes (reaction: Si₂H₆(g) → SiH₃* + SiH₃*; crystal: InAs; cover of the other sites: none)", "what_changes": "the face", "about": "These values are gathered from the members' own records, and the series may have further members that aren't given here. A pair of members is compared in the methods that have both. The methods disagree on it if two put it in opposite orders, each by more than any stated margin, and it's otherwise too close to tell if one is within that margin. Signs are counted likewise. A percentage is null where the mean size is within the margin. Agreement between methods doesn't show that they're right.", "quantities": [{"quantity": "the barrier from the lowest earlier minimum on the surface to the saddle, in eV", "methods_and_checks": ["Plane-wave PAW DFT on slabs in the DFT code, with no zero-point terms. A learned potential proposed the structures, r²SCAN+rVV10 converged them, and any other method is a single point on those. This sort of step missed our check against measurements. Against 3 measured activation energies of hydrides' and HCl's sticking on Si(001) and Ge(001), with zero-point terms added and the lowest of our mechanisms for each, r²SCAN+rVV10 was off by 0.33 eV on average (98% of their mean size), and too low in each. On the same structures the error was 0.26 eV (77%) in HSE06-D3(BJ), 0.21 eV (62%) in rev-vdW-DF2, 0.19 eV (57%) in RPBE. An apparent activation energy of sticking is only a rough measure of the saddle's energy from the gas. RPBE has no dispersion term, so can put a state that dispersion binds, as it does a large adsorbed molecule, far too high. The methods' agreement is therefore also counted without it."], "members": [{"member": "(001)-β2(2×4), at the two atoms of one dimer (bare As and bare As)", "note": "Its own record lists a doubt. ", "r²SCAN+rVV10": 1.89, "HSE06-D3(BJ)": 1.97, "rev-vdW-DF2": 1.67, "RPBE": 1.53}, {"member": "(110), at two bonded surface atoms (bare In and bare As)", "r²SCAN+rVV10": 1.47, "HSE06-D3(BJ)": 1.42, "rev-vdW-DF2": 1.42, "RPBE": 1.35, "ωB97M-V": 1.61}, {"member": "(111)B-2×2, at two atoms of one trimer (bare As and bare As)", "r²SCAN+rVV10": 1.89, "HSE06-D3(BJ)": 1.98, "rev-vdW-DF2": 1.77, "RPBE": 1.52}], "agreement": {"margin": 0.03, "all methods but RPBE": {"on_each_member's_sign": {"agree": 3, "disagree": 0}, "on_each_pair's_order": {"agree": 2, "disagree": 0, "too_close_to_tell": 1}}, "all methods": {"on_each_member's_sign": {"agree": 3, "disagree": 0}, "on_each_pair's_order": {"agree": 2, "disagree": 0, "too_close_to_tell": 1}}, "HSE06-D3(BJ) against r²SCAN+rVV10": {"on_each_member's_sign": {"agree": 3, "disagree": 0}, "on_each_pair's_order": {"agree": 2, "disagree": 0, "too_close_to_tell": 1}, "mean_difference": 0.04, "mean_absolute_difference_as_percent_of_the_mean_size": 4.2, "mean_absolute_difference_in_changes_between_members_as_percent_of_their_mean_size": 33.3}, "rev-vdW-DF2 against r²SCAN+rVV10": {"on_each_member's_sign": {"agree": 3, "disagree": 0}, "on_each_pair's_order": {"agree": 2, "disagree": 0, "too_close_to_tell": 1}, "mean_difference": -0.13, "mean_absolute_difference_as_percent_of_the_mean_size": 7.4, "mean_absolute_difference_in_changes_between_members_as_percent_of_their_mean_size": 40.5}, "RPBE against r²SCAN+rVV10": {"on_each_member's_sign": {"agree": 3, "disagree": 0}, "on_each_pair's_order": {"agree": 2, "disagree": 0, "too_close_to_tell": 1}, "mean_difference": -0.283, "mean_absolute_difference_as_percent_of_the_mean_size": 16.2, "mean_absolute_difference_in_changes_between_members_as_percent_of_their_mean_size": 59.5}}}, {"quantity": "the largest rise on the whole way from the reactants to the products, any desorption included, in eV", "methods_and_checks": ["Plane-wave PAW DFT on slabs in the DFT code, with no zero-point terms. A learned potential proposed the structures, r²SCAN+rVV10 converged them, and any other method is a single point on those. This sort of step missed our check against measurements. Against 3 measured activation energies of hydrides' and HCl's sticking on Si(001) and Ge(001), with zero-point terms added and the lowest of our mechanisms for each, r²SCAN+rVV10 was off by 0.33 eV on average (98% of their mean size), and too low in each. On the same structures the error was 0.26 eV (77%) in HSE06-D3(BJ), 0.21 eV (62%) in rev-vdW-DF2, 0.19 eV (57%) in RPBE. An apparent activation energy of sticking is only a rough measure of the saddle's energy from the gas. RPBE has no dispersion term, so can put a state that dispersion binds, as it does a large adsorbed molecule, far too high. The methods' agreement is therefore also counted without it."], "members": [{"member": "(001)-β2(2×4), at the two atoms of one dimer (bare As and bare As)", "note": "Its own record lists a doubt. ", "r²SCAN+rVV10": 1.89, "HSE06-D3(BJ)": 1.97, "rev-vdW-DF2": 1.67, "RPBE": 1.79}, {"member": "(110), at two bonded surface atoms (bare In and bare As)", "r²SCAN+rVV10": 1.47, "HSE06-D3(BJ)": 1.42, "rev-vdW-DF2": 1.42, "RPBE": 1.58, "ωB97M-V": 1.61}, {"member": "(111)B-2×2, at two atoms of one trimer (bare As and bare As)", "r²SCAN+rVV10": 1.89, "HSE06-D3(BJ)": 1.98, "rev-vdW-DF2": 1.77, "RPBE": 1.89}], "agreement": {"margin": 0.03, "all methods but RPBE": {"on_each_member's_sign": {"agree": 3, "disagree": 0}, "on_each_pair's_order": {"agree": 2, "disagree": 0, "too_close_to_tell": 1}}, "all methods": {"on_each_member's_sign": {"agree": 3, "disagree": 0}, "on_each_pair's_order": {"agree": 2, "disagree": 0, "too_close_to_tell": 1}}, "HSE06-D3(BJ) against r²SCAN+rVV10": {"on_each_member's_sign": {"agree": 3, "disagree": 0}, "on_each_pair's_order": {"agree": 2, "disagree": 0, "too_close_to_tell": 1}, "mean_difference": 0.04, "mean_absolute_difference_as_percent_of_the_mean_size": 4.2, "mean_absolute_difference_in_changes_between_members_as_percent_of_their_mean_size": 33.3}, "rev-vdW-DF2 against r²SCAN+rVV10": {"on_each_member's_sign": {"agree": 3, "disagree": 0}, "on_each_pair's_order": {"agree": 2, "disagree": 0, "too_close_to_tell": 1}, "mean_difference": -0.13, "mean_absolute_difference_as_percent_of_the_mean_size": 7.4, "mean_absolute_difference_in_changes_between_members_as_percent_of_their_mean_size": 40.5}, "RPBE against r²SCAN+rVV10": {"on_each_member's_sign": {"agree": 3, "disagree": 0}, "on_each_pair's_order": {"agree": 2, "disagree": 0, "too_close_to_tell": 1}, "mean_difference": 0.00333, "mean_absolute_difference_as_percent_of_the_mean_size": 4.0, "mean_absolute_difference_in_changes_between_members_as_percent_of_their_mean_size": 50.0}}}, {"quantity": "the saddle's energy from the gas, in eV", "methods_and_checks": ["Plane-wave PAW DFT on slabs in the DFT code, with no zero-point terms. A learned potential proposed the structures, r²SCAN+rVV10 converged them, and any other method is a single point on those. This sort of step missed our check against measurements. Against 3 measured activation energies of hydrides' and HCl's sticking on Si(001) and Ge(001), with zero-point terms added and the lowest of our mechanisms for each, r²SCAN+rVV10 was off by 0.33 eV on average (98% of their mean size), and too low in each. On the same structures the error was 0.26 eV (77%) in HSE06-D3(BJ), 0.21 eV (62%) in rev-vdW-DF2, 0.19 eV (57%) in RPBE. An apparent activation energy of sticking is only a rough measure of the saddle's energy from the gas. RPBE has no dispersion term, so can put a state that dispersion binds, as it does a large adsorbed molecule, far too high. The methods' agreement is therefore also counted without it."], "members": [{"member": "(001)-β2(2×4), at the two atoms of one dimer (bare As and bare As)", "note": "Its own record lists a doubt. ", "r²SCAN+rVV10": 1.35, "HSE06-D3(BJ)": 1.2, "rev-vdW-DF2": 1.23, "RPBE": 1.79}, {"member": "(110), at two bonded surface atoms (bare In and bare As)", "r²SCAN+rVV10": 0.89, "HSE06-D3(BJ)": 0.65, "rev-vdW-DF2": 0.95, "RPBE": 1.58, "ωB97M-V": 0.96}, {"member": "(111)B-2×2, at two atoms of one trimer (bare As and bare As)", "r²SCAN+rVV10": 1.49, "HSE06-D3(BJ)": 1.33, "rev-vdW-DF2": 1.41, "RPBE": 1.89}], "agreement": {"margin": 0.03, "all methods but RPBE": {"on_each_member's_sign": {"agree": 3, "disagree": 0}, "on_each_pair's_order": {"agree": 3, "disagree": 0}}, "all methods": {"on_each_member's_sign": {"agree": 3, "disagree": 0}, "on_each_pair's_order": {"agree": 3, "disagree": 0}}, "HSE06-D3(BJ) against r²SCAN+rVV10": {"on_each_member's_sign": {"agree": 3, "disagree": 0}, "on_each_pair's_order": {"agree": 3, "disagree": 0}, "mean_difference": -0.183, "mean_absolute_difference_as_percent_of_the_mean_size": 14.7, "mean_absolute_difference_in_changes_between_members_as_percent_of_their_mean_size": 15.0}, "rev-vdW-DF2 against r²SCAN+rVV10": {"on_each_member's_sign": {"agree": 3, "disagree": 0}, "on_each_pair's_order": {"agree": 3, "disagree": 0}, "mean_difference": -0.0467, "mean_absolute_difference_as_percent_of_the_mean_size": 7.0, "mean_absolute_difference_in_changes_between_members_as_percent_of_their_mean_size": 30.0}, "RPBE against r²SCAN+rVV10": {"on_each_member's_sign": {"agree": 3, "disagree": 0}, "on_each_pair's_order": {"agree": 3, "disagree": 0}, "mean_difference": 0.51, "mean_absolute_difference_as_percent_of_the_mean_size": 41.0, "mean_absolute_difference_in_changes_between_members_as_percent_of_their_mean_size": 48.3}}}, {"quantity": "the adsorption energy, in eV", "methods_and_checks": ["Plane-wave PAW DFT on slabs in the DFT code, with no zero-point terms. A learned potential proposed the structures, r²SCAN+rVV10 converged them, and any other method is a single point on those. This sort of step missed our check against measurements. Against 3 measured activation energies of hydrides' and HCl's sticking on Si(001) and Ge(001), with zero-point terms added and the lowest of our mechanisms for each, r²SCAN+rVV10 was off by 0.33 eV on average (98% of their mean size), and too low in each. On the same structures the error was 0.26 eV (77%) in HSE06-D3(BJ), 0.21 eV (62%) in rev-vdW-DF2, 0.19 eV (57%) in RPBE. An apparent activation energy of sticking is only a rough measure of the saddle's energy from the gas. RPBE has no dispersion term, so can put a state that dispersion binds, as it does a large adsorbed molecule, far too high. The methods' agreement is therefore also counted without it."], "members": [{"member": "(001)-β2(2×4), at the two atoms of one dimer (bare As and bare As)", "note": "Its own record lists a doubt. ", "r²SCAN+rVV10": -0.55, "HSE06-D3(BJ)": -0.78, "rev-vdW-DF2": -0.44, "RPBE": 0.35}, {"member": "(110), at two bonded surface atoms (bare In and bare As)", "r²SCAN+rVV10": -0.58, "HSE06-D3(BJ)": -0.77, "rev-vdW-DF2": -0.48, "RPBE": 0.23, "ωB97M-V": -0.65}, {"member": "(111)B-2×2, at two atoms of one trimer (bare As and bare As)", "r²SCAN+rVV10": -0.4, "HSE06-D3(BJ)": -0.64, "rev-vdW-DF2": -0.36, "RPBE": 0.37}], "agreement": {"margin": 0.03, "all methods but RPBE": {"on_each_member's_sign": {"agree": 3, "disagree": 0}, "on_each_pair's_order": {"agree": 2, "disagree": 0, "too_close_to_tell": 1}}, "all methods": {"on_each_member's_sign": {"agree": 0, "disagree": 3}, "on_each_pair's_order": {"agree": 1, "disagree": 0, "too_close_to_tell": 2}}, "HSE06-D3(BJ) against r²SCAN+rVV10": {"on_each_member's_sign": {"agree": 3, "disagree": 0}, "on_each_pair's_order": {"agree": 2, "disagree": 0, "too_close_to_tell": 1}, "mean_difference": -0.22, "mean_absolute_difference_as_percent_of_the_mean_size": 43.1, "mean_absolute_difference_in_changes_between_members_as_percent_of_their_mean_size": 27.8}, "rev-vdW-DF2 against r²SCAN+rVV10": {"on_each_member's_sign": {"agree": 3, "disagree": 0}, "on_each_pair's_order": {"agree": 2, "disagree": 0, "too_close_to_tell": 1}, "mean_difference": 0.0833, "mean_absolute_difference_as_percent_of_the_mean_size": 16.3, "mean_absolute_difference_in_changes_between_members_as_percent_of_their_mean_size": 38.9}, "RPBE against r²SCAN+rVV10": {"on_each_member's_sign": {"agree": 0, "disagree": 3}, "on_each_pair's_order": {"agree": 1, "disagree": 0, "too_close_to_tell": 2}, "mean_difference": 0.827, "mean_absolute_difference_as_percent_of_the_mean_size": 162.1, "mean_absolute_difference_in_changes_between_members_as_percent_of_their_mean_size": 72.2}}}, {"quantity": "the reaction energy, in eV", "methods_and_checks": ["Plane-wave PAW DFT on slabs in the DFT code, with no zero-point terms. A learned potential proposed the structures, r²SCAN+rVV10 converged them, and any other method is a single point on those. This sort of step missed our check against measurements. Against 3 measured activation energies of hydrides' and HCl's sticking on Si(001) and Ge(001), with zero-point terms added and the lowest of our mechanisms for each, r²SCAN+rVV10 was off by 0.33 eV on average (98% of their mean size), and too low in each. On the same structures the error was 0.26 eV (77%) in HSE06-D3(BJ), 0.21 eV (62%) in rev-vdW-DF2, 0.19 eV (57%) in RPBE. An apparent activation energy of sticking is only a rough measure of the saddle's energy from the gas. RPBE has no dispersion term, so can put a state that dispersion binds, as it does a large adsorbed molecule, far too high. The methods' agreement is therefore also counted without it."], "members": [{"member": "(001)-β2(2×4), at the two atoms of one dimer (bare As and bare As)", "note": "Its own record lists a doubt. ", "r²SCAN+rVV10": -0.99, "HSE06-D3(BJ)": -1.29, "rev-vdW-DF2": -0.72, "RPBE": 0.15}, {"member": "(110), at two bonded surface atoms (bare In and bare As)", "r²SCAN+rVV10": -0.92, "HSE06-D3(BJ)": -1.19, "rev-vdW-DF2": -0.78, "RPBE": -0.07, "ωB97M-V": -1.06}, {"member": "(111)B-2×2, at two atoms of one trimer (bare As and bare As)", "r²SCAN+rVV10": -0.56, "HSE06-D3(BJ)": -0.88, "rev-vdW-DF2": -0.44, "RPBE": 0.34}], "agreement": {"margin": 0.03, "all methods but RPBE": {"on_each_member's_sign": {"agree": 3, "disagree": 0}, "on_each_pair's_order": {"agree": 2, "disagree": 1}}, "all methods": {"on_each_member's_sign": {"agree": 1, "disagree": 2}, "on_each_pair's_order": {"agree": 2, "disagree": 1}}, "HSE06-D3(BJ) against r²SCAN+rVV10": {"on_each_member's_sign": {"agree": 3, "disagree": 0}, "on_each_pair's_order": {"agree": 3, "disagree": 0}, "mean_difference": -0.297, "mean_absolute_difference_as_percent_of_the_mean_size": 36.0, "mean_absolute_difference_in_changes_between_members_as_percent_of_their_mean_size": 11.6}, "rev-vdW-DF2 against r²SCAN+rVV10": {"on_each_member's_sign": {"agree": 3, "disagree": 0}, "on_each_pair's_order": {"agree": 2, "disagree": 1}, "mean_difference": 0.177, "mean_absolute_difference_as_percent_of_the_mean_size": 21.5, "mean_absolute_difference_in_changes_between_members_as_percent_of_their_mean_size": 34.9}, "RPBE against r²SCAN+rVV10": {"on_each_member's_sign": {"agree": 1, "disagree": 2}, "on_each_pair's_order": {"agree": 2, "disagree": 1}, "mean_difference": 0.963, "mean_absolute_difference_as_percent_of_the_mean_size": 117.0, "mean_absolute_difference_in_changes_between_members_as_percent_of_their_mean_size": 67.4}}}]}